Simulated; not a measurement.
{"formula": "Cs4KLiGa2F12", "space_group": "R-3m", "property": "Seebeck coefficient against doping and temperature", "of": {"carriers": "holes"}, "method": {"name": "Boltzmann equation at a constant relaxation time, on r²SCAN's bands with spin–orbit coupling", "program": "The DFT code and BoltzTraP2 26.3.1", "known_error": "In our only tests with gaps over 1 eV in r²SCAN, on three oxides and TiCoSb, whose gaps reach 2.2 eV, it fell short of all 14 measured coefficients, typically by a third. Our checks add no k-points between the lines that a note describes, so a value can occasionally be off by several times what they show, above all where many bands cross near an edge, as in a supercell."}, "notes": ["Each mass is that of one parabolic band with as many holes and the same conductivity or Seebeck coefficient.", "The values without an axis are for grains of all orientations side by side.", "While one sign of carrier conducts, the coefficient depends on how the relaxation time changes with energy, and not on its length. The second set of values has scattering in proportion to the density of states, which in doped crystals missed measurements by more, nearly always falling short, and sometimes had the wrong sign.", "Doping only moves the Fermi level in the static crystal's bands, which is crude at 10²¹ per cm³. Phonon drag and polarons are left out, and whether the crystal can be so doped or so heated isn't calculated.", "The remaining notes are on the crystal's structure and ground state.", "The gap of a halide in r²SCAN is typically 25 to 35% too narrow, by our tests."], "caution": "Some of these results are doubtful; see the notes after them.", "values": {"net_doping_per_cm3": [1e+18, 1e+19, 1e+20, 1e+21], "seebeck_coefficient_microvolt_per_K": {"300 K": [811, 613, 414, 218], "600 K": [874, 676, 477, 279], "900 K": [907, 709, 510, 312]}, "seebeck_coefficient_with_scattering_by_density_of_states_microvolt_per_K": {"300 K": [810, 611, 413, 215], "600 K": [859, 661, 462, 263], "900 K": [895, 696, 498, 300]}, "seebeck_coefficient_by_axis_microvolt_per_K": {"a": {"300 K": [810, 612, 413, 214], "600 K": [872, 673, 475, 277], "900 K": [905, 707, 508, 310]}, "c": {"300 K": [817, 619, 421, 233], "600 K": [884, 686, 488, 290], "900 K": [916, 718, 519, 321]}}, "conductivity_over_relaxation_time_1e18_per_ohm_m_s": {"300 K": [0.00054, 0.0054, 0.054, 0.5], "600 K": [0.00034, 0.0034, 0.034, 0.33], "900 K": [0.00025, 0.0025, 0.025, 0.24]}, "conductivity_over_relaxation_time_by_axis_1e18_per_ohm_m_s": {"a": {"300 K": [0.00067, 0.0067, 0.067, 0.62], "600 K": [0.00042, 0.0042, 0.041, 0.4], "900 K": [0.0003, 0.003, 0.03, 0.29]}, "c": {"300 K": [0.00028, 0.0028, 0.027, 0.25], "600 K": [0.00019, 0.0019, 0.019, 0.18], "900 K": [0.00015, 0.0015, 0.015, 0.14]}}, "fermi_level_below_the_valence_band_top_eV": {"300 K": [-0.2, -0.14, -0.08, -0.02], "600 K": [-0.45, -0.33, -0.21, -0.09], "900 K": [-0.71, -0.53, -0.35, -0.17]}, "conductivity_mass_in_electron_masses": {"300 K": [52, 52, 53, 57], "600 K": [83, 83, 83, 86], "900 K": [110, 110, 110, 120]}, "seebeck_mass_in_electron_masses": {"300 K": [12, 12, 12, 11], "600 K": [9.5, 9.5, 9.5, 9.3], "900 K": [8.2, 8.2, 8.2, 8.1]}, "highest_power_factor_over_relaxation_time_1e10_W_per_m_K2_s": {"300 K": 2.4, "600 K": 2.5, "900 K": 2.4}, "doping_at_that_power_factor_per_cm3": {"300 K": 1e+21, "600 K": 1e+21, "900 K": 1e+21}, "seebeck_coefficient_at_that_power_factor_microvolt_per_K": {"300 K": 218, "600 K": 279, "900 K": 312}, "gap_of_these_bands_eV": 7.35}, "structure": {"cell": {"a": 6.311, "c": 30.552}, "sites": [["Cs", "6c", 0, 0, 0.1331], ["Cs", "6c", 0, 0, 0.2862], ["K", "3a", 0, 0, 0], ["Li", "3b", 0, 0, 0.5], ["Ga", "6c", 0, 0, 0.416], ["F", "18h", 0.1369, 0.8631, 0.4556], ["F", "18h", 0.143, 0.857, 0.6181]], "relaxed_in": "r²SCAN", "starting_structure": "a calculated one from the Materials Project"}, "ground_state": {"method": "r²SCAN", "program": "dft", "energy_above_hull_meV_per_atom": 0, "magnetic_order": "none"}, "notes_on_the_results": {"notes": ["The holes are so heavy that they may hop rather than move in bands, which the calculation assumes.", "The bands have a gap of 7.35 eV, against a gap of 7.35 eV without spin–orbit coupling.", "Within 0.3 eV of their top, the valence bands have maxima at Γ (one valley), at the zone-boundary point k = (0, 0, 1.5) (one valley, 0.03 eV lower), at the zone-boundary point k = (0, 0, 1.5) (one valley, 0.08 eV lower), at the zone-boundary point k = (0, 0, 1.5) (one valley, 0.11 eV lower) and further off at other points. Here k is in the reciprocal axes of the conventional cell. Valleys with a barrier of under 15 meV between them count as one. Where two bands cross, the interpolation can make the crossing look like a valley.", "The sums count the calculated bands' states within 1.2 eV of the band edges, with BoltzTraP2's limit on the Fermi function's argument (fd._FD_XMAX) set to 60. For the second set, our script finds the mean squared velocity at each energy in bins of 0.005 meV, on up to eight randomly shifted k-meshes.", "BoltzTraP2 interpolated the bands from 146 k-points that symmetry leaves distinct, and misses further points near the edges by about 1 meV. The crystal's lattice planes lie up to 10.2 Å apart, so each k-point near a band edge was put on a line of 12 across the zone, at right angles to those planes. As a check, the sums were repeated with lines of half as many, and with a Fourier series that is smoother from one line to the next, each time with other random shifts. That changes the given tables of Seebeck coefficients and conductivities by 3% or less, with a coefficient's size taken as at least 86 μV/K and at most 500.", "The highest power factor is sought among the dopings of 10¹⁷ to 10²¹ per cm³ that give the coefficient the carriers' own sign, and leave the Fermi level within 0.5 eV of the gap. At 300, 600 and 900 K it is still rising at one of those limits."]}, "run_times": {"this_property": ["r²SCAN+SOC single point with band energies, 3 runs (20 atoms, 32 k-points): from 16 s (bands at 16 k-points) to 28 s (bands at 46 k-points) on 16 vCPUs (AMD EPYC), summing to 63 s.", "r²SCAN+SOC single point with band energies (20 atoms, 32 k-points, bands at 92 k-points): 50 s on 16 vCPUs (Intel Xeon).", "BoltzTraP2, band interpolation and Boltzmann transport, 3 runs (20 atoms, 29 bands): from 51 s (106 irreducible k-points) to 53 s (146 irreducible k-points) on 4 vCPUs (AMD EPYC), summing to 2.6 min.", "BoltzTraP2, band interpolation and search for valleys (20 atoms, 29 bands, 60 irreducible k-points): 3 s on 4 vCPUs (Intel Xeon).", "Together these used 41 vCPU-minutes."]}}